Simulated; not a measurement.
{"formula": "ScZn12", "space_group": "I4/mmm", "property": "surface energy and work function", "of": {"face": "(1 0 0)", "terminations": ["ScZn4, with Zn at 1.28 Å beneath it as cut", "Zn, with Zn at 0.57 Å and 4 Zn at 0.88 Å beneath it as cut"]}, "method": {"name": "r²SCAN on a slab", "program": "dft", "known_error": "In our r²SCAN tests, work functions were 0.2 eV too low on average and up to 0.7 (37 faces of 16 crystals), and five elements' mean surface energies within 21% of measurement; compounds' are untested."}, "notes": ["The surface stress is rough: in our test on one face of a metal, it went from 0.8 to 1.9 N/m with the mesh and the thickness.", "The cut breaks 43.1 Zn–Zn (2.53 to 3.13 Å) and 15.9 Sc–Zn (3.05 to 3.31 Å) bonds per nm², for the two new faces together.", "The slab's two sides differ, so its energy and stress are their means, and any pair of numbers is in the order of the terminations.", "The slab is bare and stoichiometric. A learned potential (PET-OMat) chose its cut and starting positions, from which r²SCAN relaxed it, with its middle held. A reconstruction may have been missed, and no other thickness was tried."], "caution": "Some of these results are doubtful; see the notes after them.", "values": {"mean_surface_energy_J_per_m2": 1.12, "work_function_eV": [4.54, 4.31], "mean_tensile_surface_stress_averaged_over_directions_N_per_m": 2.2, "outer_atoms_move_out_from_slab_middle_A": [{"Zn": 0.14, "Sc": -0.2}, {"Zn": -0.27}]}, "structure": {"cell": {"a": 8.656, "c": 5.095}, "sites": [["Sc", "2a", 0, 0, 0], ["Zn", "8f", 0.25, 0.25, 0.25], ["Zn", "8i", 0.3519, 0, 0], ["Zn", "8j", 0.2858, 0.5, 0]], "relaxed_in": "r²SCAN", "starting_structure": "a measured one from the Crystallography Open Database", "slab": {"atoms": 39, "thickness_A": 13.0, "surface_cell": {"a": 5.09, "b": 8.66, "gamma": 90.0}}}, "ground_state": {"method": "r²SCAN", "program": "dft", "energy_above_hull_meV_per_atom": 0, "magnetic_order": "none"}, "notes_on_the_results": {"notes": ["Relaxing moves Zn atoms by up to 1.3 Å, so the values are of a face that has rearranged, and may no longer end as it was cut.", "Another cut of this face gives 1.17 J/m², as the mean of its two sides."]}, "run_times": {"this_property": ["The learned potential PET-OMat, first guess at the structure, which DFT may not use (13 atoms): 10 s on 4 vCPUs (AMD EPYC).", "The learned potential PET-OMat, screening and relaxations of candidate slabs, 3 runs (at most 112 atoms): from 96 s (1 face) to 7.6 min (12 faces) on 16 vCPUs, summing to 12 min.", "r²SCAN relaxation in a fixed cell, 6 runs (cell with vacuum): from 31 s (52 atoms, 24 k-points, 5 steps) to 2.3 min (78 atoms, 24 k-points, 5 steps) on 16 vCPUs (AMD EPYC), summing to 7.5 min.", "r²SCAN single point, 12 runs: from 8 s (13 atoms, 11×11×11 k-mesh) to 6.8 min (78 atoms, 44 k-points, cell with vacuum) on 16 vCPUs, summing to 18 min.", "Together these used 10 vCPU-hours.", "These runs were for 6 cuts of its faces together."]}}